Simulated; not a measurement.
{"fragment": "H", "formula": "H", "covered_by": "Co(Cp)*, 3 in the cell, or 2.0 a nm²", "abbreviations": {"Cp": "cyclopentadienyl, C5H5"}, "face": "CoSi₂(111)", "about": "Part of a network of reactions for the thermal atomic layer deposition of CoSi2 on itself. The slab was cut from the crystal at rev-vdW-DF2's lattice (a = 5.349 Å), and is 10.7 Å thick, with its lowest 50% of atoms held and Si outermost. In rev-vdW-DF2 it had the lowest surface energy of 18 endings of 9 low-index faces that aren't polar, each in its smallest cell, at chemical potentials midway between those of the film's equilibria with its two neighbouring solids. In rev-vdW-DF2's tests of this slab with Cl, CO and an adatom, a finer k-mesh than the energies' moved an energy of adsorption by up to 0.02 eV (1.6%), a wider cell (where the site was the same) by 0.01 eV (1.2%), and more held layers by 0.09 eV (7.5%), where the percentages are of those energies' mean size.", "method": "Plane-wave PAW DFT in our DFT code. rev-vdW-DF2 made the structures and vibrations, from starts that learned potentials proposed, and r²SCAN+rVV10, optB88-vdW and RPBE are single points on those structures. optB88-vdW is close kin to rev-vdW-DF2, so their agreement shows little. RPBE has no dispersion, so it binds large fragments too weakly, to the slab and to each other. A star marks what is adsorbed. Energies are electronic, with no zero-point energy unless they say so. PET-MAD ran with D3 dispersion. The slab is Co48Si96, with its lowest 72 atoms held, in a cell of 1.49 nm² by 27.5 Å, with a dipole correction. Its k-mesh is 2×2 shifted for structures and 3×3 shifted for energies, which are extrapolated from a Gaussian smearing of 0.2 eV. Each energy had a search for lower electronic states. rev-vdW-DF2's also tested for a magnet, and the other methods have spin only where it found one. In a bond or a structure the slab's atoms are marked (s) and the layer's (l), and z is from the slab's highest atom under the layer alone. Atoms count as bonded within 1.22 times the sum of their covalent radii plus 0.1 Å, and hollows of different stacking aren't told apart. Wavenumbers are with the slab held still, so by the reduced mass the stretch of a bond to one of its atoms is too low, by up to about half where that atom is much the lighter. The layer is held still too, so the stretch of a heavy atom's bond to one of its light atoms can be several times too low. The layer's copies are spectators, and whatever the equation names is added to them. Every structure has that same count, which stay whole on the slab but are arranged anew, and its energy is taken against the layer alone, as its own search arranged it, which needn't be the lowest way. What is added can squeeze the spectators into the rest of a small cell, which can cost more than on a wide face at this coverage. Only a metal atom that is added, bare or in a complex, may bond to spectators, and not if one of its ligands is their like. Any other bond to one counts as another species, and so as another step. Whether such a layer would form, or last at a process's temperature, isn't tested here.", "the_layer_alone_in_rev-vdW-DF2": {"copies_by_their_bonds": {"Co to 3 Co and 4 Si": 3}}, "known_errors": ["Against 9 binding energies of H, O and small molecules on Ru, Rh and Ir, derived from measurements, the mean absolute error was 0.33 eV (29% of the mean size) in rev-vdW-DF2, 0.49 (43%) in r²SCAN+rVV10, 0.33 (29%) in optB88-vdW and 0.29 (25%) in RPBE. In rev-vdW-DF2, all of them were too strong. RPBE's error is mostly that of NH₃ and two alkanes, which it binds too weakly or not at all. In rev-vdW-DF2, 7 differences between them of over 0.2 eV (0.61 on average) were 25% off, and 100% had the right sign. So rev-vdW-DF2 missed our pass mark (0.2 eV and 25%, with differences under 50% off and 85% right in sign). Trends between faces are barely tested. No measured case had a halogen, a precursor or a large ligand, or was on Mo or a compound.", "That check is of clean faces. Among spectators only two values were checked, water's binding among O on Ru and CO's barrier to burning among O on Rh (with 0.44 of a layer, against the measured 0.5), and the mean absolute error was 0.18 eV (20% of the mean size) in rev-vdW-DF2, 0.33 (37%) in r²SCAN+rVV10, 0.18 (21%) in optB88-vdW and 0.27 (30%) in RPBE. These are too few for a pass.", "A lower arrangement may exist. A fragment that is no step's reactant has seldom had such a start.", "Of 161 random states and tops on covered faces, a search twice as long from another seed found one lower by over 0.1 eV for 29 (18%), by 1.12 eV at most, and only a higher one for 25. It found one for 1 of the 2 that had none.", "In 14 random cases with no spin in the narrower cells, VASP's r²SCAN+rVV10 gave the saddles' heights over their two ends within 0.008 eV of this program's on average (1.0% of their mean size), and 0.04 eV at worst."], "search": "The learned potential PET-MAD relaxed 56 starts, and then 32 changes to the lowest. Another learned potential relaxed the lowest again. DFT relaxed 4 of the proposed structures.", "reaction": "0.5 H2(g) → H*", "its_energy_eV": {"covered": {"rev-vdW-DF2": -0.23, "r²SCAN+rVV10": -0.41, "optB88-vdW": -0.19, "RPBE": -0.13, "range": "0.28 eV, 117% of their mean size (0.22 eV without RPBE)", "signs": "agree"}, "clean": {"rev-vdW-DF2": -0.35, "r²SCAN+rVV10": -0.5, "optB88-vdW": -0.31, "RPBE": -0.27}}, "rise_from_the_clean_face_eV": {"rev-vdW-DF2": 0.13, "r²SCAN+rVV10": 0.09, "optB88-vdW": 0.12, "RPBE": 0.14, "range": "0.05 eV, 42% of their mean size (0.04 eV without RPBE)", "signs": "agree"}, "in_rev-vdW-DF2": {"bonded": "H to 1 Co and 1 Si", "bonded_on_the_clean_face": "H to 1 Co and 1 Si", "bonds_to_the_slab_Å": {"H1–Co(s)": [1.6], "H1–Si(s)": [1.76]}, "bader_charge_e": -0.41, "work_function_eV": {"the_layer_alone": 3.47, "with_it": 3.43}, "wavenumbers_cm-1": "487 818 1567", "to_the_nearest_spectators_Å": ["H1–H(l) 2.64", "H1–H(l) 3.13", "H1–H(l) 3.25"], "structure_Å": "H1 0.00 0.00 0.97; Co(s) -0.41 -0.67 -0.42; Si(s) 0.70 1.24 -0.06; H(l) -0.24 1.92 2.77; H(l) -2.47 -0.53 2.82; H(l) 0.28 -2.67 2.80"}, "notes": ["Some of the clean face's values are from a cell of another width."], "run_times": ["a search for a fragment's layers with the learned potential PET-MAD (232 atoms): 5,628 s on 16 vCPUs (AMD EPYC).", "anneals by molecular dynamics, and relaxations with a learned potential, and not DFT (177 atoms): 134 s on one shared H100.", "relaxations with a learned potential, and not DFT, 2 runs (177 to 178 atoms): 2 s each on one shared H100.", "rev-vdW-DF2 relaxation of a slab in our DFT code, 9 runs (177 to 178 atoms): 258 to 891 s each on 16 vCPUs (AMD EPYC, Intel Xeon).", "rev-vdW-DF2 single point on a slab in our DFT code, with a search for lower electronic states, 4 runs (177 to 178 atoms): 52 to 1,958 s each on 16 vCPUs (AMD EPYC, Intel Xeon).", "a search for a fragment's poses with the learned potential PET-MAD (145 atoms): 85 s on 16 vCPUs (AMD EPYC).", "a search for a fragment's poses among spectators with the learned potential PET-MAD (178 atoms): 455 s on 16 vCPUs (AMD EPYC).", "r²SCAN+rVV10 single point on a slab in our DFT code, with a search for lower electronic states, 2 runs (177 to 178 atoms): 339 to 832 s each on 16 vCPUs (AMD EPYC, Intel Xeon).", "optB88-vdW single point on a slab in our DFT code, with a search for lower electronic states, 2 runs (177 to 178 atoms): 166 to 216 s each on 16 vCPUs (AMD EPYC, Intel Xeon).", "RPBE single point on a slab in our DFT code, with a search for lower electronic states, 2 runs (177 to 178 atoms): 67 to 72 s each on 16 vCPUs (AMD EPYC).", "rev-vdW-DF2 force constants of an adsorbate by finite differences in our DFT code (178 atoms): 148 s on 16 vCPUs (AMD EPYC)."]}